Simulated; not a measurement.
{"formula": "MgMoN2", "space_group": "P6_3/mmc", "property": "point defect", "of": {"defect": "Li on Mg's site"}, "method": {"name": "DD-RSH-CAM supercell at one k-point, with the atoms held where r²SCAN left them after a search in PBEsol, and corrected for its size", "program": "VASP 6.6.1, with our DFT code for the band gap and the permittivities, and pydefect 0.10.1 for the correction", "known_error": "Four deep acceptors' levels were 0.4 to 1.2 eV deeper than measured."}, "notes": ["Charges from +1 to −1 were calculated, in a supercell of 96 atoms whose images lie 10.1 Å apart. There, at one mean-value k-point, away from Γ, VASP relaxed six defect structures with PBEsol, and then, with r²SCAN, the best at each charge that the defect held. A relaxation stops, often at its first step in the second functional, once it is predicted to gain under 4 meV more in the first or 8 meV in the second, and that gain is counted. One that runs out of steps may have up to 50 meV left. The size correction (after Kumagai and Oba) uses a static permittivity of 11.0 to 17.3 by axis.", "Only the nearest neighbours are listed, so longer bonds may be left out.", "A shallow level's depth isn't the hybrid's own, since the model takes its mass and permittivity from the study in r²SCAN."], "caution": "Some of these results are doubtful; see the notes after them.", "structure": {"cell": {"a": 2.909, "c": 10.527}, "sites": [["Mg", "2a", 0, 0, 0], ["Mo", "2c", "1/3", "2/3", 0.25], ["N", "4f", "1/3", "2/3", 0.6275]], "relaxed_in": "r²SCAN", "starting_structure": "a measured one from the Crystallography Open Database"}, "values": {"host_band_gap_eV": 1.26, "stable_charges": [0, -1], "transition_levels": [{"charges": "0/-1", "above_valence_band_eV": 0.03, "below_conduction_band_eV": 1.24, "kind": "shallow acceptor"}]}, "ground_state": {"method": "r²SCAN", "program": "our DFT code", "energy_above_hull_meV_per_atom": 0, "magnetic_order": "none"}, "notes_on_the_results": {"notes": ["VASP then ran DD-RSH-CAM on two of the defect's structures and on the perfect cell, with the atoms held. Those are the states that were stable in r²SCAN or might become so, and the hybrid hasn't tested any other charge. The valence-band top is the perfect cell's highest level, moved by r²SCAN's step from its k-point to the true top, and the gap of 1.3 eV is DD-RSH-CAM's by our DFT code. DD-RSH-CAM's share of exact exchange falls from 100% at short range to 9% at long range, which is the inverse of the crystal's electronic permittivity, and is half way between at 0.3 Å. Where a band edge is made of d levels whose shell isn't full, DD-RSH-CAM's gap can be far too wide: by 1 to 3 eV in the monoxides from MnO to NiO (Liu et al., 2020, J. Phys.: Condens. Matter 32, 015502). In our tests it is 0.7 eV too wide in TiO₂, whose shell is empty, and in LiCoO₂, whose cobalt has no moment, it is 6.5 eV where HSE06 gives 4.2.", "As the Fermi level rises through the gap, the defect's charge goes from 0 to −1. (0/−1) is shallow: no deeper state of its hole was found, and a hydrogen-like model with a calculated band mass of 0.43 free-electron masses binds it by roughly 0.026 eV. No positive state was found to be stable in the gap.", "Counting from the valence-band top, the study from r²SCAN's energies, in HSE06's gap of 1.2 eV, has (0/−1) shallow, about 0.026 eV from the valence-band top by a hydrogen-like model.", "At a charge of −1, it has 6 N at 2.15 to 2.18 Å, where Mg had 6 N at 2.15 Å.", "In DD-RSH-CAM some of the charge is in a band at a charge of 0, so that state is left out.", "These further numbers aren't settled. A state at a charge of 0 isn't counted, since some of the charge is in a band. If it is counted, then by DD-RSH-CAM's own states, at 0 and −1, (0/−1) lies 0.10 eV inside the valence band. The energy of so spread a hole depends on the cell. At its one k-point, the perfect crystal's highest filled level lies 0.52 eV below the valence-band top, and the hole gains up to 0.17 eV by exchange with itself.", "The remaining notes are on the crystal's structure and ground state.", "At its size, the gap in r²SCAN is typically 20 to 40% too narrow, by our tests, and can be under half the real one."]}, "run_times": {"this_property": ["Our DFT code, r²SCAN DFPT permittivity and Born charges with their ground state (8 atoms, 243 k-points, 243-point k-mesh for the density and further k-points of its own for the field's response): 22 s on 4 vCPUs (Intel Xeon).", "Our DFT code, RPA@r²SCAN dielectric matrix at one q-point with its ground state (8 atoms, 9 k-points, 693 empty bands, 150 eV screening cutoff): 9 s on 4 vCPUs (Intel Xeon).", "Our DFT code, DD-RSH-CAM single point, 2 runs (8 atoms, 243 k-points): 15 to 17 s each on 16 vCPUs (AMD EPYC).", "Our DFT code, DD-RSH-CAM's screened stand-in single point with band energies (8 atoms, 243 k-points, bands at 1 k-point): 25 s on 16 vCPUs (AMD EPYC).", "Our DFT code, r²SCAN single point (8 atoms, 192 k-points): 4 s on 4 vCPUs (AMD EPYC).", "Our DFT code, HSE06 single point with band energies (8 atoms, 243 k-points, bands at 1 k-point): 13 s on 16 vCPUs (AMD EPYC).", "Our DFT code, HSE06 single point (8 atoms, 243 k-points): 11 s on 16 vCPUs (AMD EPYC).", "Our DFT code, r²SCAN single point with band energies (8 atoms, 300 k-points, bands at 4 k-points): 5 s on 4 vCPUs (AMD EPYC).", "Our DFT code, r²SCAN DFPT Γ-point phonons, permittivity and Born charges with their ground state (8 atoms, 243 k-points, 243-point k-mesh for the density and further k-points of its own for the field's response): 12 s on 16 vCPUs (AMD EPYC).", "pydefect, finite-size charge corrections, 6 runs: 2 to 3 s each on 4 vCPUs, summing to 16 s.", "Its runs, timed or not, include those on the perfect crystal, and the semilocal search for the defect's structures."]}}